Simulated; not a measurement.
{"formula": "SrMnSbF", "space_group": "P4/nmm", "property": "infrared spectrum", "method": {"name": "PBEsol+U (U = 3.9 eV on Mn), from the harmonic vibrations at Γ and the Born charges", "program": "dft", "known_error": "In our tests of r²SCAN on 200 measured infrared and Raman lines of 41 crystals, half of the frequencies were within 1.6% and nine in ten within 7%, soft ones worst, but no intensity was compared with a measurement; none of those tests was in PBEsol+U."}, "notes": ["By symmetry, the optical modes are 2A1g + 2B1g + 4Eg, seen in Raman spectra alone; and 3A2u + 3Eu, seen in infrared spectra alone.", "The lines are at their harmonic, transverse frequencies. Stability away from Γ wasn't calculated. Only some are described one by one, mostly the strongest. Intensities are areas, averaged over directions and for a mole of the formula as it's written. A relative one has the largest as 100. Brackets give the direction of the field that is absorbed. Only the main shares of the kinetic energy are given. A line with no motion named may still stretch bonds.", "The values leave out spin–orbit coupling.", "The remaining notes are on the crystal's structure and ground state.", "r²SCAN can choose the wrong magnetic order, or give one to a crystal that really has none."], "caution": "The crystal's structure or ground state is in some doubt; see the notes after the results.", "values": {"infrared_active_lines": 6, "strongest_line_cm-1": 206, "its_intensity_km_per_mol": 360, "total_intensity_km_per_mol": 1099, "highest_polar_longitudinal_frequency_cm-1": 328, "lines": [{"frequency_cm-1": 71, "symmetry": "Eu (⊥ c)", "relative_intensity": 10, "raman_active": false, "kinetic_energy": "Sr 52%, Sb 21%, Mn 17%"}, {"frequency_cm-1": 80, "symmetry": "A2u (∥ c)", "relative_intensity": 18, "raman_active": false, "kinetic_energy": "Sr 61%, Sb 28%"}, {"frequency_cm-1": 169, "symmetry": "Eu (⊥ c)", "relative_intensity": 50, "raman_active": false, "kinetic_energy": "Mn 63%, Sb 36%"}, {"frequency_cm-1": 206, "symmetry": "Eu (⊥ c)", "relative_intensity": 100, "raman_active": false, "kinetic_energy": "F 84%, Sr 16%", "motion": "stretches Sr–F"}, {"frequency_cm-1": 207, "symmetry": "A2u (∥ c)", "relative_intensity": 49, "raman_active": false, "kinetic_energy": "Mn 58%, F 24%, Sb 17%"}, {"frequency_cm-1": 251, "symmetry": "A2u (∥ c)", "relative_intensity": 79, "raman_active": false, "kinetic_energy": "F 67%", "motion": "stretches Sr–F"}], "all_absorbing_lines_cm-1": [71, 80, 169, 206, 207, 251], "their_relative_intensities": [10, 18, 50, 100, 49, 79]}, "structure": {"origin_choice": 2, "cell": {"a": 4.321, "c": 9.477}, "sites": [["Sr", "2c", 0.25, 0.25, 0.3638], ["Mn", "2a", 0.75, 0.25, 0], ["Sb", "2c", 0.25, 0.25, 0.8222], ["F", "2b", 0.75, 0.25, 0.5]], "relaxed_in": "r²SCAN", "starting_structure": "a calculated one from the Materials Project"}, "ground_state": {"method": "r²SCAN", "program": "dft", "energy_above_hull_meV_per_atom": 0, "magnetic_order": "antiferromagnetic"}, "notes_on_the_results": {"notes": ["Perturbation theory here doesn't take r²SCAN with spin, so the crystal was relaxed again in PBEsol+U, with a U of 3.9 eV on Mn. These results are for that crystal, and the structure that is given is the one from which it began. The new cell is the same size, and its gap on the k-mesh is 1.07 eV.", "The Born charges, as means over directions and each element's atoms, are 3.02 for Sr, 1.04 for Mn, −2.17 for Sb and −1.89 for F.", "The remaining notes are on the crystal's structure and ground state.", "Without a U, the gap in r²SCAN of a compound with moments on an open d shell can be several times too narrow."]}, "run_times": {"this_property": ["PBEsol+U single point, 2 runs (8 atoms, spin-polarised): 22 s (64 k-points) and 47 s (216 k-points) on 4 vCPUs.", "PBEsol+U relaxation (8 atoms, 64 k-points, spin-polarised, 6 steps): 53 s on 4 vCPUs (AMD EPYC).", "PBEsol+U single point with band energies, 2 runs (8 atoms, 216 k-points, spin-polarised): 42 s (bands at 12 k-points) and 65 s (bands at 58 k-points) on 4 vCPUs (AMD EPYC).", "PBEsol+U DFPT Γ-point phonons, permittivity and Born charges with their ground state (8 atoms, 128 k-points, 128-point k-mesh for the field's response in a reduced basis, spin-polarised): 5.5 min on 16 vCPUs (Intel Xeon).", "Together these used 1.7 vCPU-hours."]}}